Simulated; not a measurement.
{"formula": "Nb2P4O15", "space_group": "P-1", "property": "band gap", "method": {"name": "HSE06, without phonons or spin–orbit coupling, but for the values that name the coupling", "program": "dft"}, "notes": ["Coordinates of k are in the reciprocal axes of the conventional cell."], "structure": {"cell": {"a": 6.686, "b": 8.428, "c": 11.06, "alpha": 74.47, "beta": 89.27, "gamma": 89.57}, "sites": [["Nb", "2i", 0.2358, 0.2933, 0.154], ["Nb", "2i", 0.2551, 0.2974, 0.6471], ["P", "2i", 0.0609, 0.6825, 0.5955], ["P", "2i", 0.1199, 0.9137, 0.1206], ["P", "2i", 0.3785, 0.9163, 0.6223], ["P", "2i", 0.4418, 0.6803, 0.1032], ["O", "1a", 0, 0, 0], ["O", "1f", 0.5, 0, 0.5], ["O", "2i", 0.0038, 0.2099, 0.791], ["O", "2i", 0.0193, 0.3181, 0.5314], ["O", "2i", 0.0266, 0.3331, 0.0662], ["O", "2i", 0.1, 0.2747, 0.3206], ["O", "2i", 0.1759, 0.5282, 0.6578], ["O", "2i", 0.2104, 0.8333, 0.5618], ["O", "2i", 0.2166, 0.0443, 0.1711], ["O", "2i", 0.2752, 0.049, 0.6695], ["O", "2i", 0.2931, 0.8323, 0.0586], ["O", "2i", 0.3212, 0.5254, 0.1525], ["O", "2i", 0.4335, 0.3371, 0.533], ["O", "2i", 0.4401, 0.3166, 0.0143], ["O", "2i", 0.4303, 0.2816, 0.7961], ["O", "2i", 0.4987, 0.7972, 0.7155]], "relaxed_in": "r²SCAN", "starting_structure": "a calculated one from the Open Quantum Materials Database"}, "values": {"band_gap_eV": 5.3, "gap_type": "indirect", "valence_top_at": "zone-boundary point k = (0.5, 0.5, 0)", "conduction_bottom_at": "Γ", "least_direct_gap_eV": 5.35, "least_direct_gap_at": "Γ", "band_gap_with_spin_orbit_eV": 5.3}, "ground_state": {"method": "r²SCAN", "program": "dft", "energy_above_hull_meV_per_atom": 16, "band_gap_eV": 4.07, "magnetic_order": "none"}, "notes_on_the_results": {"notes": ["Spin–orbit coupling doesn't change the gap in r²SCAN on this structure, and so is taken not to change HSE06's."], "on_the_method": {"known_error": "In our tests on 35 oxides of early transition metals to which it gave over 4 eV, HSE06's gap was always wider than the measured one, mostly an edge of absorption, by 1.0 eV on average."}}, "run_times": {"this_property": ["HSE06 single point with band energies (42 atoms, 12 k-points, bands at 6 k-points): 30 s on 32 vCPUs (AMD EPYC).", "r²SCAN+SOC single point with band energies (42 atoms, 18 k-points, with a search for the band edges over many further k-points): 38 s on 16 vCPUs (AMD EPYC).", "Together these used 26 vCPU-minutes.", "Of these, the runs added for a study of the band edges with spin–orbit coupling (methods run: r²SCAN+SOC) used 10 vCPU-minutes.", "A calculation may also rest on runs that weren't added for it."]}}